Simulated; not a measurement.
{"formula": "C6H12ClNO3", "space_group": "P2_1", "property": "Bader charges", "method": {"name": "r²SCAN+rVV10, with Bader's analysis of the density", "program": "our DFT code", "known_error": "In our tests on over 100 crystals, our DFT code's and VASP's mean charges of an element differed by 0.01 e in the median, and by about 0.3 e at most, in perchlorates, where our DFT code's match a calculation with all the electrons."}, "notes": ["Sites are numbered by element in the order of the structure's list, and are given only where an element's atoms differ by 0.05 e or more.", "A Bader charge is not an oxidation state: in a salt it's usually smaller, and in an alloy it also counts how the atoms share the space.", "Our own script averages the atoms' charges, and gives any maximum of the density on a bond between two like atoms of a non-metal or metalloid to those atoms.", "The remaining notes are on the crystal's structure and ground state.", "In a crystal of molecules, the gap in r²SCAN+rVV10 was typically 35 to 45% narrower than by G₀W₀ in our tests."], "structure": {"cell": {"a": 5.611, "b": 10.101, "c": 7.184, "beta": 106.39}, "sites": [["C", "2a", 0.0462, 0, 0.4899], ["C", "2a", 0.055, 0.7982, 0.8825], ["C", "2a", 0.084, 0.9355, 0.8067], ["C", "2a", 0.1373, 0.5828, 0.4397], ["C", "2a", 0.166, 0.5076, 0.2644], ["C", "2a", 0.2797, 0.0174, 0.9468], ["H", "2a", -0.0129, 0.8089, 0.011], ["H", "2a", 0.0533, 0.6806, 0.4021], ["H", "2a", 0.0818, 0.2428, 0.2286], ["H", "2a", 0.1993, 0.5711, 0.152], ["H", "2a", 0.2247, 0.0301, 0.0794], ["H", "2a", 0.2959, 0.1139, 0.8836], ["H", "2a", 0.3181, 0.4363, 0.3101], ["H", "2a", 0.3385, 0.6443, 0.7191], ["H", "2a", 0.3854, 0.7506, 0.0546], ["H", "2a", 0.455, 0.5102, 0.6343], ["H", "2a", 0.4603, 0.9685, 0.9813], ["H", "2a", 0.4843, 0.6634, 0.5431], ["O", "2a", 0.087, 0.0085, 0.3343], ["O", "2a", 0.1664, 0.9174, 0.6293], ["O", "2a", 0.2788, 0.7243, 0.9263], ["N", "2a", 0.3708, 0.6013, 0.5966], ["Cl", "2a", 0.4053, 0.2892, 0.655]], "relaxed_in": "r²SCAN+rVV10", "starting_structure": "a measured one from the Crystallography Open Database"}, "values": {"mean_charges_e": {"C": 0.48, "H": 0.22, "O": -1.18, "N": -1.15, "Cl": -0.76}, "charges_of_unlike_sites_e": {"C1": 1.7, "C2": 0.52, "C3": 0.4, "C4": 0.3, "C5": -0.02, "C6": -0.05, "H1": 0.05, "H2": 0.12, "H3": 0.05, "H4": 0.08, "H5": 0.06, "H6": 0.04, "H7": 0.05, "H8": 0.52, "H9": 0.61, "H10": 0.49, "H11": 0.03, "H12": 0.49, "O1": -1.25, "O2": -1.12, "O3": -1.19}, "mean_basin_volumes_Å3": {"C": 7.0, "H": 4.9, "O": 15.7, "N": 12.8, "Cl": 32.5}}, "ground_state": {"method": "r²SCAN+rVV10", "program": "our DFT code", "energy_above_hull_meV_per_atom": 146, "magnetic_order": "none"}, "run_times": {"this_property": ["Our DFT code, r²SCAN+rVV10 single point with Bader charges (46 atoms, 108 k-points): 30 s on 16 vCPUs (AMD EPYC)."]}}